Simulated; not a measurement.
{"formula": "Zr2GeSb", "space_group": "R-3m", "property": "Mössbauer parameters", "of": {"nucleus": "121Sb"}, "method": {"name": "r²SCAN", "program": "dft", "known_error": "In our tests its isomer shifts missed 16 measured ones by 0.5 mm/s on average, and its quadrupole couplings missed 83 measured ones of various elements, three of them Sb's, by 10% in the median."}, "notes": ["The parameters are for atoms at rest. Velocities are for the γ ray of 37.13 keV. The coupling is eQVzz, for the ground level's tabulated quadrupole moment Q of −543 mb (Stone, IAEA, INDC(NDS)-0833, 2021).", "The isomer shift is against InSb, from the density at the nucleus by a straight line that is fitted to the measured shifts of 16 sites. In our tests that line put InSb itself at +0.47 mm/s, and not at zero. How well it ranks similar crystals hasn't been tested.", "Spin–orbit coupling is left out, which can move the gradients at and beside Sb. In our tests it moved some heavy elements' by next to nothing, and Bi's in Bi₂Se₃ by over half."], "structure": {"cell": {"a": 3.958, "c": 20.057}, "sites": [["Zr", "6c", 0, 0, 0.2595], ["Ge", "3a", 0, 0, 0], ["Sb", "3b", 0, 0, 0.5]], "relaxed_in": "r²SCAN", "starting_structure": "a calculated one from the Alexandria database"}, "values": {"sites": {"Sb": {"isomer_shift_mm_per_s": 1.49, "quadrupole_coupling_mm_per_s": 1.01, "Vzz_1e21_V_per_m2": -2.31, "asymmetry": 0, "Vzz_axis": "along c"}}}, "ground_state": {"method": "r²SCAN", "program": "dft", "energy_above_hull_meV_per_atom": 35, "magnetic_order": "none"}, "notes_on_the_results": {"notes": ["By Löwdin's projections, Sb's valence shell holds 1.54 s and 3.81 p electrons, of which the p orbital along the axis of Vzz holds 1.28 electrons, and the two across it 1.27 each on average. These counts move charge from anions to cations, so they compare only between sites with like neighbours, and to about 0.03 electron. In our tests an imbalance of under 0.2 electron followed the gradient poorly. In a few test crystals an s electron was worth about −19 mm/s of shift, and a p electron +1."]}, "run_times": {"this_property": ["r²SCAN single point with electric field gradients (4 atoms, 10,976 k-points): 15 s on 16 vCPUs (AMD EPYC).", "r²SCAN single point with electric field gradients (4 atoms, 4,624 k-points): 28 s on 4 vCPUs (AMD EPYC).", "r²SCAN single point (4 atoms, 2,704 k-points): 24 s on 4 vCPUs (AMD EPYC).", "Together these used 7.5 vCPU-minutes."]}}